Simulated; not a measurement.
{"formula": "C3H15Mo3N3S4", "space_group": "P-1", "property": "relaxed structure and formation energy", "method": {"name": "r²SCAN+rVV10", "program": "dft", "known_error": "On molecular and organic crystals with hydrogen in our tests, none with a Hubbard U, it put 14 formation energies 0.1 eV per atom below their measured enthalpies, and made volumes 5% too small, on average. Its competing phases and elements may have used any of our builds. Put on one zero, their energies agreed within 0.13 meV per atom in nine of ten, but about one magnetic run in fifty ended in another state."}, "notes": ["The hull is built from a list of measured and predicted phases of these elements, in the same method. Most of those were relaxed by a learned potential and then loosely by DFT, which in a few left the potential's cell as it was.", "In our tests the cohesive energies of 22 transition metals missed by 0.4 eV per atom on average, and a compound carries its elements' errors in proportion.", "The formation energy leaves out zero-point energy, which matters with so much hydrogen, and in our tests those of compounds rich in N–H bonds lay 0.06 to 0.19 eV per atom below their measured enthalpies.", "The cohesive energy is relative to free atoms, and not to free molecules.", "An organic compound can lie far above the hull and still keep, since its bonds change only over high barriers.", "The groups are judged by their atoms' distances, and leave out bonds to metals.", "A label such as N1 counts that element's sites, in the structure's order.", "Our list of phases has no other structure of this formula, so none was compared."], "caution": "Some of these results are doubtful; see the notes after them.", "values": {"formation_energy_eV_per_atom": -0.385, "energy_above_hull_meV_per_atom": 95, "cohesive_energy_eV_per_atom": 4.06, "band_gap_eV": 0.64, "gap_is_direct": false, "least_direct_gap_eV": 0.67, "density_g_per_cm3": 2.8, "volume_Å3_per_atom": 10.8, "magnetic_order": "none", "covalent_groups_of_non_metals_per_formula_unit": {"CH5N": 3}, "dimensions_of_bonding": 0, "is_polar": false, "nearest_neighbours_Å": {"N–H": 1.02, "H–C": 1.09, "N–Mo": 2.29, "Mo–S": 2.43}, "neighbours": {"N1, N2 and N3": "2 H at 1.02 Å (104 to 105° apart), 1 C at 1.48 Å and 1 Mo at 2.29 to 2.30 Å (C–N–Mo 116 to 118°)", "H1, H3, H5, H6, H7, H8, H10, H11 and H13": "1 C at 1.09 Å", "H2, H4 and H9": "1 N at 1.02 Å, facing 1 S at 2.64 to 2.66 Å (N–H···S 127 to 152°)", "H12 and H15": "1 N at 1.02 Å, facing 1 S at 2.84 to 2.87 Å (N–H···S 136 to 140°)", "H14": "1 N at 1.02 Å, facing 1 S at 2.48 Å (N–H···S 141°)", "Mo1, Mo2 and Mo3": "1 N at 2.29 to 2.30 Å, 4 S at 2.43 to 2.48 Å and 4 Mo at 2.63 to 2.65 Å", "C1, C2 and C3": "3 H at 1.09 Å and 1 N at 1.48 Å", "S1, S2 and S3": "3 Mo at 2.44 to 2.48 Å", "S4": "3 Mo (1 at 2.43 and 2 at 2.44 Å)"}, "lowest_mixture_of_other_formulas": [{"formula": "CH4", "space_group": "I-43m", "share_of_atoms": 0.446, "formation_energy_eV_per_atom": -0.258, "structure_is_from": "the Materials Project"}, {"formula": "MoS2", "space_group": "P6_3/mmc", "share_of_atoms": 0.214, "formation_energy_eV_per_atom": -0.991, "structure_is_from": "the Materials Project"}, {"formula": "MoN2H2", "space_group": "R3m", "share_of_atoms": 0.179, "formation_energy_eV_per_atom": -0.564, "structure_is_from": "our own calculations"}, {"formula": "NH3", "space_group": "P2_13", "share_of_atoms": 0.143, "formation_energy_eV_per_atom": -0.365, "structure_is_from": "the Materials Project"}, {"formula": "C", "share_of_atoms": 0.018}], "energy_above_that_mixture_meV_per_atom": 95}, "measured": ["Measured at 173 K: a = 9.097 Å, b = 9.175 Å, c = 9.561 Å, α = 116.82°, β = 103.42° and γ = 106.40° (Jin et al., Journal of the Chemical Society Dalton Transactions, 2002; COD 2000014). The relaxed volume is 2.4% smaller. In the measured cell, the relaxed fractional coordinates put every atom but H within 0.10 Å of its measured place, and every H within 0.34 Å. A measured place of H is often rough, above all where it was found with X-rays, which hardly see H and put it too near the atom that it is bonded to.", "Measured: volume 11.07 Å³/atom (173 K, diffraction)."], "structure": {"cell": {"a": 9.07, "b": 9.113, "c": 9.468, "alpha": 117.03, "beta": 103.98, "gamma": 106.09}, "sites": [["N", "2i", 0.072, 0.4012, 0.0983], ["N", "2i", 0.2373, 0.0287, 0.4906], ["N", "2i", 0.3792, 0.7922, 0.796], ["H", "2i", -0.0016, 0.1395, 0.0567], ["H", "2i", 0.0381, 0.6465, 0.0049], ["H", "2i", 0.0597, 0.714, 0.7911], ["H", "2i", 0.0891, 0.5272, 0.192], ["H", "2i", 0.0987, 0.1349, 0.3876], ["H", "2i", 0.0906, 0.9289, 0.2254], ["H", "2i", 0.156, 0.3246, 0.2692], ["H", "2i", 0.1494, 0.5759, 0.5785], ["H", "2i", 0.1367, 0.9336, 0.4809], ["H", "2i", 0.2259, 0.7752, 0.5743], ["H", "2i", 0.279, 0.1409, 0.3445], ["H", "2i", 0.3137, 0.9672, 0.4611], ["H", "2i", 0.3262, 0.6265, 0.5303], ["H", "2i", 0.3324, 0.8745, 0.8662], ["H", "2i", 0.4909, 0.8826, 0.8167], ["Mo", "2i", 0.3042, 0.4513, 0.037], ["Mo", "2i", 0.3816, 0.2848, 0.7743], ["Mo", "2i", 0.4403, 0.6302, 0.9101], ["C", "2i", 0.0391, 0.2808, 0.1625], ["C", "2i", 0.1723, 0.0591, 0.3526], ["C", "2i", 0.2629, 0.6869, 0.6081], ["S", "2i", 0.149, 0.3743, 0.7424], ["S", "2i", 0.2652, 0.1324, 0.9066], ["S", "2i", 0.3719, 0.7798, 0.1613], ["S", "2i", 0.4832, 0.533, 0.324]], "relaxed_in": "r²SCAN+rVV10", "before_relaxation": {"source": "a measured one from the Crystallography Open Database", "space_group": "P-1", "cell": {"a": 9.097, "b": 9.175, "c": 9.561, "alpha": 116.82, "beta": 103.42, "gamma": 106.4}, "sites": [["N", "2i", 0.0668, 0.3931, 0.0891], ["N", "2i", 0.2443, 0.0377, 0.4965], ["N", "2i", 0.3853, 0.7912, 0.7966], ["H", "2i", 0.0162, 0.1514, 0.0637], ["H", "2i", 0.018, 0.652, 0.003], ["H", "2i", 0.0721, 0.7403, 0.8317], ["H", "2i", 0.0752, 0.495, 0.164], ["H", "2i", 0.0975, 0.1178, 0.3843], ["H", "2i", 0.121, 0.9525, 0.249], ["H", "2i", 0.1258, 0.3233, 0.2592], ["H", "2i", 0.1576, 0.6079, 0.5938], ["H", "2i", 0.172, 0.969, 0.4915], ["H", "2i", 0.2554, 0.774, 0.582], ["H", "2i", 0.2714, 0.1553, 0.3636], ["H", "2i", 0.302, 0.997, 0.476], ["H", "2i", 0.3128, 0.615, 0.541], ["H", "2i", 0.351, 0.849, 0.848], ["H", "2i", 0.466, 0.853, 0.8088], ["Mo", "2i", 0.3021, 0.4492, 0.0346], ["Mo", "2i", 0.3848, 0.2878, 0.7762], ["Mo", "2i", 0.442, 0.6317, 0.9119], ["C", "2i", 0.0312, 0.2718, 0.1502], ["C", "2i", 0.178, 0.0684, 0.3622], ["C", "2i", 0.2679, 0.6884, 0.6129], ["S", "2i", 0.1545, 0.3772, 0.7454], ["S", "2i", 0.2659, 0.1339, 0.9044], ["S", "2i", 0.3707, 0.7746, 0.1584], ["S", "2i", 0.4755, 0.5262, 0.3162]]}}, "notes_on_the_results": {"notes": ["DFT reaches this structure both by itself and after a learned potential has taken the relaxation's first steps. No distortion of lower symmetry was looked for, except any that an order of spins or orbitals brings, so the crystal may be unstable against one.", "With a gap as narrow as this crystal's, r²SCAN+rVV10 can put the wrong valley lowest, as it does in Ge.", "Through its 1 N and 4 S, each Mo shares edges with 4 Mo. That count leaves out C.", "The strongest bonds, judged by their lengths, form separate Mo₆C₆N₆H₃₀S₈ groups, and the shortest contact between those is H–H at 2.23 Å. Between atoms other than H it is N–S at 3.34 Å.", "The formation energy is relative to N₂ molecules, H₂ molecules, bcc Mo, graphite and orthorhombic S₈.", "The relaxed crystal is itself among the listed phases, and the Materials Project or the COD lists a sample in its space group.", "No moments survive from a start with parallel spins.", "The band gap is indirect, from the zone-boundary point k = (0.5, 0, 0) to the zone-boundary point k = (0, 0.5, −0.5). The least direct gap lies at the zone-boundary point k = (0, 0.5, −0.5). Here k is in the reciprocal axes of the conventional cell.", "In our tests on crystals of molecules, so narrow a gap in r²SCAN+rVV10 was typically 25 to 40% narrower than HSE06's."]}, "run_times": {"relaxation_and_ground_state": ["The learned potential PET-MAD, first guess at the structure, which DFT may not use (56 atoms): 43 s on 4 vCPUs (AMD EPYC).", "r²SCAN+rVV10 single point, 5 runs (56 atoms): from 16 s to 43 s (both of those: 4×4×4 k-mesh) on 16 vCPUs, summing to 2.6 min.", "r²SCAN+rVV10 relaxation, 4 runs (56 atoms): from 20 s (3×3×3 k-mesh, 7 steps) to 98 s (36 k-points, 11 steps) on 16 vCPUs, summing to 2.8 min.", "r²SCAN+rVV10 single point with band energies, 2 runs (56 atoms, 4×4×4 k-mesh): 57 s (bands at 142 k-points) and 1.7 min (bands at 29 k-points) on 16 vCPUs.", "Together these used 2.2 vCPU-hours."]}}